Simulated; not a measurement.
{"formula": "CsBa2SnS4Cl", "space_group": "P2_1/c", "property": "the band gap as a Kohn–Sham gap plus an explicit derivative discontinuity", "method": {"name": "the GLLB-SC potential, starting from the crystal as relaxed in r²SCAN+rVV10", "program": "GPAW 26.7.0", "run_in": "GLLB-SC", "in_general": "Kuisma and colleagues' potential (2010) models exact exchange, and jumps when an electron is added. It runs self-consistently on the ground state's structure, in any antiferromagnetic order, without spin–orbit coupling. Against measured gaps (Tran and Blaha's list, 2017), at measured cells, ours err by 0.35 eV without bias for 29 common s–p semiconductors. They average 0.8 eV too high for 19 wide-gap insulators, and 0.9 too low for four copper(I) compounds. GPAW gives the levels and the discontinuity, and our own scripts find the band edges. Any check in JDFTx uses pseudopotentials from an atomic solver of our own, since it can't read GPAW's files."}, "structure": {"cell": {"a": 9.986, "b": 8.824, "c": 12.534, "beta": 90.74}, "sites": [["Cs", "4e", 0.0214, 0.0844, 0.328], ["Ba", "4e", 0.2473, 0.6032, 0.4769], ["Ba", "4e", 0.4798, 0.0936, 0.3219], ["Sn", "4e", 0.2576, 0.1883, 0.5995], ["S", "4e", 0.06, 0.1746, 0.0582], ["S", "4e", 0.2809, 0.1279, 0.7852], ["S", "4e", 0.2828, 0.5387, 0.9991], ["S", "4e", 0.4466, 0.1585, 0.0619], ["Cl", "4e", 0.2832, 0.6713, 0.7262]], "relaxed_in": "r²SCAN+rVV10", "starting_structure": "a measured one from the Crystallography Open Database"}, "values": {"band_gap_in_GLLB-SC_in_eV": 4.7, "excess_of_the_least_direct_gap_over_the_band_gap_in_GLLB-SC_in_eV": 0}, "notes_on_the_results": {"notes": ["Band gap in GLLB-SC, by GPAW, on the structure that r²SCAN+rVV10 gave: 4.70 eV, direct, at Γ.", "The Kohn–Sham levels lie 3.30 eV apart, and the derivative discontinuity raises the empty ones by 1.40 eV.", "Band gap in r²SCAN+rVV10 itself, by our DFT code in the ground state: 3.14 eV, indirect, from Γ to a point near k = (0.01, 0.44, 0.07). Here k is in the reciprocal axes of the conventional cell."]}, "run_times": {"this_calculation": ["GPAW, GLLB-SC ground state and band-edge search (36 atoms, 12 k-points): 2.8 h on 16 vCPUs (AMD EPYC)."]}}